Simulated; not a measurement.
{"layers_of": "SiH3", "formula": "SiH3", "series": "Only the coverage changes.", "face": "HfSi(210)", "about": "Part of a network of reactions for the thermal atomic layer deposition of HfSi on itself. The slab was cut from the crystal at rev-vdW-DF2's lattice (a = 6.878, b = 3.778, c = 5.234 Å), and is 6.0 Å thick, with its lowest 42% of atoms held and Si outermost. In rev-vdW-DF2 it had the lowest surface energy of 39 endings of 9 low-index faces that aren't polar, each in its smallest cell, at chemical potentials midway between those of the film's equilibria with its two neighbouring solids. In rev-vdW-DF2's tests of this slab with Cl, CO and an adatom, a finer k-mesh than the energies' moved an energy of adsorption by up to 0.004 eV (0.2%), a wider cell (where the site was the same) by 0.009 eV (0.5%), and more held layers by 0.07 eV (4.1%), where the percentages are of those energies' mean size.", "method": "Plane-wave PAW DFT in our DFT code. rev-vdW-DF2 made the structures and vibrations, from starts that learned potentials proposed, and r²SCAN+rVV10, optB88-vdW and RPBE are single points on those structures. optB88-vdW is close kin to rev-vdW-DF2, so their agreement shows little. RPBE has no dispersion, so it binds large fragments too weakly, to the slab and to each other. A star marks what is adsorbed. Energies are electronic, with no zero-point energy unless they say so. PET-MAD ran with D3 dispersion. The slab is Hf24Si24, with its lowest 20 atoms held, in a cell of 1.07 nm² by 22.5 Å, with a dipole correction. Its k-mesh is 2×2 shifted for structures and 3×3 for energies, which are extrapolated from a Gaussian smearing of 0.2 eV. Each energy had a search for lower electronic states. rev-vdW-DF2's also tested for a magnet, and the other methods have spin only where it found one. Each layer is the lowest that was found with every copy whole and touching the slab, and with no atom of the slab over about 1.8 Å from its site. It has to repeat with the cell, so an order that doesn't fit is missed. Copies may not come within bonding distance, of about 1.25 single bonds, except by metal, Si or B atoms, or as bare P. Nothing here tests a layer against breaking up, or against a compound of the film.", "known_errors": ["Against 9 binding energies of H, O and small molecules on Ru, Rh and Ir, derived from measurements, the mean absolute error was 0.33 eV (29% of the mean size) in rev-vdW-DF2, 0.49 (43%) in r²SCAN+rVV10, 0.33 (29%) in optB88-vdW and 0.29 (25%) in RPBE. In rev-vdW-DF2, all of them were too strong. RPBE's error is mostly that of NH₃ and two alkanes, which it binds too weakly or not at all. In rev-vdW-DF2, 7 differences between them of over 0.2 eV (0.61 on average) were 25% off, and 100% had the right sign. So rev-vdW-DF2 missed our pass mark (0.2 eV and 25%, with differences under 50% off and 85% right in sign). Trends between faces are barely tested. No measured case had a halogen, a precursor or a large ligand, or was on Mo or a compound.", "Against the 7 densest layers seen in vacuum on Ru and Rh, the mean absolute error was 0.10 of a layer (17% of the mean size) in rev-vdW-DF2, 0.14 (23%) in r²SCAN+rVV10, 0.10 (17%) in optB88-vdW and 0.08 (14%) in RPBE. Ours end where one more molecule binds by under 30 kT, partly at assumed temperatures, and Cl's and Br's were 56% and 31% too dense in rev-vdW-DF2, though slow sticking may limit the measured ones. Against 2 measured falls of binding with coverage on Ru, the mean absolute error was 0.18 eV (41% of the mean size) in rev-vdW-DF2, 0.15 (34%) in r²SCAN+rVV10, 0.18 (40%) in optB88-vdW and 0.07 (16%) in RPBE. So rev-vdW-DF2 met our pass mark (20% in the layers, and 0.2 eV and 50% in the falls). No measured case was of a large ligand, or on Mo or a compound.", "For 42 random fragments and faces, a search twice as long from another seed differed by 0.010 eV a copy on average over 216 counts (4% of their mean change with coverage), and 0.24 at worst, where no atom of the slab had moved by over 0.8 Å. Where one had, it was 0.037 eV a copy on average over 69 counts (11% of their mean change with coverage), and 0.23 at worst.", "In 54 random cases with no spin in the narrower cells, VASP's r²SCAN+rVV10 gave the changes in a copy's mean energy with coverage within 0.011 eV of this program's on average (2.4% of their mean size), and 0.05 eV at worst."], "search": "At each count the learned potential PET-MAD began 64 to 96 relaxations, of ordered and random arrangements and of changes to the lowest. Another learned potential also ranked the lowest, with short anneals. DFT relaxed up to 5 of each count, and a lower one may exist.", "reaction": "SiH4(g) → SiH3* + 0.5 H2(g)", "how_to_read": "A further copy's energy is the mean for those added since the row before. Structures have z from the clean slab's highest atom, and leave out H. Distances between copies leave out H. Only the last listed copy vibrates, with everything else still, and it needn't be a typical one.", "clean_face_in_rev-vdW-DF2": {"sides_Å": [[11.48, 0.0], [-4.77, 9.32]], "repeats_of_its_smallest_cell": 2, "work_function_eV": 4.4, "highest_atoms_Å": "Si 4.94 3.32 -0.71; Si 2.56 7.98 -0.71; Si -0.15 2.08 -0.71; Si -2.54 6.73 -0.71; Hf 2.24 3.33 -0.88; Hf -0.15 7.99 -0.88; Hf 7.37 4.53 -0.87; Hf 4.98 9.19 -0.87; Hf 4.35 5.90 -0.44; Hf 6.74 1.24 -0.44; Hf -0.80 4.75 -0.43; Hf 1.59 0.09 -0.43; Si 1.60 5.85 -0.01; Si 3.99 1.19 -0.01; Si 6.65 7.20 0.00; Si 9.04 2.55 0.00"}, "layers": [{"copies": 1, "per_nm²": 0.9, "each_further_copy_eV": {"rev-vdW-DF2": -1.01, "r²SCAN+rVV10": -1.08, "optB88-vdW": -0.9, "RPBE": -0.44, "range": "0.64 eV, 75% of their mean size (0.18 eV without RPBE)", "signs": "agree"}, "in_rev-vdW-DF2": {"copies_by_their_bonds": {"H to 1 Hf (×2); Si to 2 Hf and 1 Si": 1}, "bonds_to_the_slab_Å": {"H–Hf": "2.09 to 2.14", "Si–Hf": "2.75 to 2.79", "Si–Si": "2.35"}, "mean_bader_charge_e": -0.49, "work_function_eV": 4.21, "largest_move_of_a_slab_atom_Å": 0.17, "the_last_copy's_wavenumbers_cm-1": "161 190 297 455 480 521 619 1135 1185 1554 1661 2144", "structure_Å": "Si 2.54 1.90 1.50"}}, {"copies": 2, "per_nm²": 1.9, "each_further_copy_eV": {"rev-vdW-DF2": -0.94, "r²SCAN+rVV10": -0.96, "optB88-vdW": -0.89, "RPBE": -0.45, "range": "0.51 eV, 63% of their mean size (0.07 eV without RPBE)", "signs": "agree"}, "mean_of_all_copies_eV": {"rev-vdW-DF2": -0.97, "r²SCAN+rVV10": -1.02, "optB88-vdW": -0.89, "RPBE": -0.44}, "in_rev-vdW-DF2": {"copies_by_their_bonds": {"H to 1 Hf; Si to 2 Hf": 2}, "bonds_to_the_slab_Å": {"H–Hf": "1.99 to 2.01", "Si–Hf": "2.79 to 2.87"}, "to_the_nearest_other_copy_Å": "2.73", "contacts_of_bonding_length_between_copies": {"Si–Si": 1}, "mean_bader_charge_e": -0.44, "work_function_eV": 4.8, "largest_move_of_a_slab_atom_Å": 0.13, "the_last_copy's_wavenumbers_cm-1": "115 208 239 369 481 649 786 904 1250 1529 2056 2077", "structure_Å": "Si 3.30 4.26 1.70; Si 1.57 2.15 1.68"}}, {"copies": 3, "per_nm²": 2.8, "each_further_copy_eV": {"rev-vdW-DF2": -1.01, "r²SCAN+rVV10": -1.09, "optB88-vdW": -0.9, "RPBE": -0.37, "range": "0.72 eV, 85% of their mean size (0.19 eV without RPBE)", "signs": "agree"}, "mean_of_all_copies_eV": {"rev-vdW-DF2": -0.99, "r²SCAN+rVV10": -1.04, "optB88-vdW": -0.9, "RPBE": -0.42}, "in_rev-vdW-DF2": {"copies_by_their_bonds": {"H to 1 Hf; Si to 2 Hf": 2, "H to 1 Hf (×2); Si to 2 Hf and 1 Si": 1}, "bonds_to_the_slab_Å": {"H–Hf": "2.00 to 2.14", "Si–Hf": "2.78 to 2.86", "Si–Si": "2.33"}, "to_the_nearest_other_copy_Å": "2.73 to 3.98", "contacts_of_bonding_length_between_copies": {"Si–Si": 1}, "mean_bader_charge_e": -0.44, "work_function_eV": 4.61, "largest_move_of_a_slab_atom_Å": 0.14, "the_last_copy_is_bonded": "H to 1 Hf; Si to 2 Hf", "the_last_copy's_wavenumbers_cm-1": "118 210 243 365 488 653 788 906 1257 1524 2060 2067", "structure_Å": "Si 3.38 4.19 1.68; Si 0.18 6.56 1.52; Si 1.61 2.12 1.68"}}, {"copies": 4, "per_nm²": 3.7, "each_further_copy_eV": {"rev-vdW-DF2": -1.08, "r²SCAN+rVV10": -1.15, "optB88-vdW": -0.98, "RPBE": -0.44, "range": "0.71 eV, 78% of their mean size (0.17 eV without RPBE)", "signs": "agree"}, "mean_of_all_copies_eV": {"rev-vdW-DF2": -1.01, "r²SCAN+rVV10": -1.07, "optB88-vdW": -0.92, "RPBE": -0.42}, "in_rev-vdW-DF2": {"copies_by_their_bonds": {"H to 1 Hf (×2); Si to 2 Hf and 1 Si": 2, "H to 1 Hf; Si to 2 Hf": 2}, "bonds_to_the_slab_Å": {"H–Hf": "2.00 to 2.13", "Si–Hf": "2.76 to 2.86", "Si–Si": "2.33 to 2.34"}, "to_the_nearest_other_copy_Å": "2.74 to 4.46", "contacts_of_bonding_length_between_copies": {"Si–Si": 1}, "mean_bader_charge_e": -0.44, "work_function_eV": 4.45, "largest_move_of_a_slab_atom_Å": 0.17, "the_last_copy_is_bonded": "H to 1 Hf; Si to 2 Hf", "the_last_copy's_wavenumbers_cm-1": "137 214 242 426 500 667 808 899 1262 1538 2063 2081", "structure_Å": "Si 6.42 5.62 1.51; Si 0.18 6.57 1.51; Si 8.40 0.08 1.68; Si -0.35 0.30 1.69"}}, {"copies": 5, "per_nm²": 4.7, "each_further_copy_eV": {"rev-vdW-DF2": -0.4, "r²SCAN+rVV10": -0.35, "optB88-vdW": -0.4, "RPBE": 0.21, "range": "0.61 eV, 179% of their mean size (0.05 eV without RPBE)", "signs": "differ, but only by RPBE's"}, "mean_of_all_copies_eV": {"rev-vdW-DF2": -0.89, "r²SCAN+rVV10": -0.93, "optB88-vdW": -0.81, "RPBE": -0.3}, "in_rev-vdW-DF2": {"copies_by_their_bonds": {"H to 1 Hf; Si to 2 Hf": 3, "H to 1 Hf (×2); Si to 2 Hf and 1 Si": 1, "H to 1 Hf; Si to 1 Hf and 1 Si": 1}, "bonds_to_the_slab_Å": {"H–Hf": "1.99 to 2.12", "Si–Hf": "2.78 to 2.96", "Si–Si": "2.32 to 2.35"}, "to_the_nearest_other_copy_Å": "2.73 to 4.48", "contacts_of_bonding_length_between_copies": {"Si–Si": 1}, "mean_bader_charge_e": -0.38, "work_function_eV": 4.64, "largest_move_of_a_slab_atom_Å": 0.16, "the_last_copy_is_bonded": "H to 1 Hf; Si to 1 Hf and 1 Si", "the_last_copy's_wavenumbers_cm-1": "127 155 289 367 495 580 738 918 1110 1721 2123 2148", "structure_Å": "Si 3.38 4.22 1.66; Si 0.19 6.56 1.51; Si 1.61 2.13 1.68; Si 8.50 -0.01 1.66; Si 7.25 5.92 1.80"}}, {"copies": 6, "per_nm²": 5.6, "each_further_copy_eV": {"rev-vdW-DF2": -0.58, "r²SCAN+rVV10": -0.61, "optB88-vdW": -0.42, "RPBE": 0.1, "range": "0.71 eV, 166% of their mean size (0.19 eV without RPBE)", "signs": "differ, but only by RPBE's"}, "mean_of_all_copies_eV": {"rev-vdW-DF2": -0.84, "r²SCAN+rVV10": -0.87, "optB88-vdW": -0.75, "RPBE": -0.23}, "in_rev-vdW-DF2": {"copies_by_their_bonds": {"H to 1 Hf; Si to 2 Hf": 4, "H to 1 Hf (×2); Si to 2 Hf and 1 Si": 1, "H to 1 Hf; Si to 2 Hf and 1 Si": 1}, "bonds_to_the_slab_Å": {"H–Hf": "1.97 to 2.12", "Si–Hf": "2.77 to 2.90", "Si–Si": "2.31 to 2.66"}, "to_the_nearest_other_copy_Å": "2.67 to 4.33", "contacts_of_bonding_length_between_copies": {"Si–Si": 2}, "mean_bader_charge_e": -0.39, "work_function_eV": 4.77, "largest_move_of_a_slab_atom_Å": 0.2, "the_last_copy_is_bonded": "H to 1 Hf; Si to 2 Hf", "the_last_copy's_wavenumbers_cm-1": "135 233 244 446 501 661 786 896 1160 1460 2049 2074", "structure_Å": "Si 1.33 4.36 1.54; Si -1.33 8.75 1.69; Si -2.96 4.93 1.70; Si 5.88 4.53 1.64; Si 8.40 0.07 1.67; Si -0.38 0.28 1.66"}}, {"copies": 7, "per_nm²": 6.5, "each_further_copy_eV": {"rev-vdW-DF2": 0.19, "r²SCAN+rVV10": 0.26, "optB88-vdW": 0.27, "RPBE": 0.95, "range": "0.76 eV, 182% of their mean size (0.08 eV without RPBE)", "signs": "agree"}, "mean_of_all_copies_eV": {"rev-vdW-DF2": -0.69, "r²SCAN+rVV10": -0.71, "optB88-vdW": -0.6, "RPBE": -0.06}, "in_rev-vdW-DF2": {"copies_by_their_bonds": {"H to 1 Hf; Si to 2 Hf and 1 Si": 4, "H to 1 Hf; Si to 2 Hf": 2, "H to 1 Hf; Si to 1 Hf and 1 Si": 1}, "bonds_to_the_slab_Å": {"H–Hf": "1.98 to 2.09", "Si–Hf": "2.70 to 2.93", "Si–Si": "2.42 to 2.86"}, "to_the_nearest_other_copy_Å": "2.66 to 3.84", "contacts_of_bonding_length_between_copies": {"Si–Si": 2}, "mean_bader_charge_e": -0.34, "work_function_eV": 4.77, "largest_move_of_a_slab_atom_Å": 0.25, "the_last_copy_is_bonded": "H to 1 Hf; Si to 2 Hf and 1 Si", "the_last_copy's_wavenumbers_cm-1": "143 177 247 378 466 602 733 924 1204 1679 2105 2125", "structure_Å": "Si -1.68 8.41 1.61; Si -2.75 4.47 1.74; Si 8.41 -0.30 1.57; Si 6.18 5.22 1.74; Si -0.47 0.24 1.63; Si 5.14 1.58 2.08; Si 1.07 4.06 1.71"}}, {"copies": 8, "per_nm²": 7.5, "each_further_copy_eV": {"rev-vdW-DF2": 0.63, "r²SCAN+rVV10": 0.65, "optB88-vdW": 0.78, "RPBE": 1.41, "range": "0.78 eV, 90% of their mean size (0.15 eV without RPBE)", "signs": "agree"}, "mean_of_all_copies_eV": {"rev-vdW-DF2": -0.52, "r²SCAN+rVV10": -0.54, "optB88-vdW": -0.43, "RPBE": 0.12}, "in_rev-vdW-DF2": {"copies_by_their_bonds": {"H to 1 Hf; Si to 2 Hf and 1 Si": 6, "H to 1 Hf; Si to 1 Hf and 1 Si": 2}, "bonds_to_the_slab_Å": {"H–Hf": "1.98 to 2.06", "Si–Hf": "2.71 to 2.88", "Si–Si": "2.44 to 2.93"}, "to_the_nearest_other_copy_Å": "2.56 to 3.13", "contacts_of_bonding_length_between_copies": {"Si–Si": 2}, "mean_bader_charge_e": -0.31, "work_function_eV": 4.57, "largest_move_of_a_slab_atom_Å": 0.2, "the_last_copy_is_bonded": "H to 1 Hf; Si to 1 Hf and 1 Si", "the_last_copy's_wavenumbers_cm-1": "132 176 267 460 590 658 840 905 1192 1611 2133 2152", "structure_Å": "Si 8.58 0.34 1.73; Si -1.60 8.47 1.58; Si 0.79 3.81 1.58; Si -2.75 4.65 1.68; Si 2.70 6.23 2.07; Si -0.37 -0.01 1.68; Si 6.20 5.00 1.73; Si 5.09 1.57 2.07"}}, {"copies": 9, "per_nm²": 8.4, "each_further_copy_eV": {"rev-vdW-DF2": 0.93, "r²SCAN+rVV10": 0.96, "optB88-vdW": 0.91, "RPBE": 1.61, "range": "0.70 eV, 63% of their mean size (0.05 eV without RPBE)", "signs": "agree"}, "mean_of_all_copies_eV": {"rev-vdW-DF2": -0.36, "r²SCAN+rVV10": -0.38, "optB88-vdW": -0.28, "RPBE": 0.29}, "in_rev-vdW-DF2": {"copies_by_their_bonds": {"H to 1 Hf; Si to 2 Hf and 1 Si": 5, "H to 1 Hf; Si to 1 Hf and 1 Si": 2, "Si to 1 Hf": 1, "Si to 1 Hf and 1 Si": 1}, "bonds_to_the_slab_Å": {"H–Hf": "1.93 to 2.09", "Si–Hf": "2.72 to 3.21", "Si–Si": "2.39 to 2.93"}, "to_the_nearest_other_copy_Å": "2.53 to 3.32", "contacts_of_bonding_length_between_copies": {"Si–Si": 3, "H–Si": 2}, "mean_bader_charge_e": -0.27, "work_function_eV": 4.76, "largest_move_of_a_slab_atom_Å": 0.21, "the_last_copy_is_bonded": "H to 1 Hf; Si to 2 Hf and 1 Si", "the_last_copy's_wavenumbers_cm-1": "203 231 246 466 492 689 805 917 1282 1625 2084 2220", "structure_Å": "Si -1.19 4.61 2.72; Si 5.08 6.86 2.26; Si 1.50 2.21 1.53; Si 5.26 1.07 2.09; Si 3.10 4.17 1.63; Si 9.27 0.97 1.71; Si -3.66 8.17 2.17; Si -0.12 6.76 1.67; Si 6.92 3.31 1.68"}}, {"copies": 10, "per_nm²": 9.4, "each_further_copy_eV": {"rev-vdW-DF2": 2.38, "r²SCAN+rVV10": 2.48, "optB88-vdW": 2.61, "RPBE": 3.24, "range": "0.86 eV, 32% of their mean size (0.23 eV without RPBE)", "signs": "agree"}, "mean_of_all_copies_eV": {"rev-vdW-DF2": -0.09, "r²SCAN+rVV10": -0.09, "optB88-vdW": 0.01, "RPBE": 0.58}, "in_rev-vdW-DF2": {"copies_by_their_bonds": {"H to 1 Hf; Si to 2 Hf and 1 Si": 4, "H to 1 Hf; Si to 1 Hf and 1 Si": 3, "Si to 1 Hf": 2, "H to 1 Hf; Si to 3 Hf and 1 Si": 1}, "bonds_to_the_slab_Å": {"H–Hf": "1.93 to 2.07", "Si–Hf": "2.69 to 3.15", "Si–Si": "2.38 to 2.92"}, "to_the_nearest_other_copy_Å": "2.51 to 3.02", "contacts_of_bonding_length_between_copies": {"Si–Si": 3, "H–Si": 2}, "mean_bader_charge_e": -0.27, "work_function_eV": 4.68, "largest_move_of_a_slab_atom_Å": 0.35, "the_last_copy_is_bonded": "H to 1 Hf; Si to 3 Hf and 1 Si", "the_last_copy's_wavenumbers_cm-1": "201 207 248 426 480 714 751 957 1147 1657 2028 2228", "structure_Å": "Si 1.46 2.26 1.48; Si 6.83 3.28 1.57; Si -0.28 6.68 1.62; Si 5.09 1.07 2.12; Si -1.31 4.52 2.62; Si -3.57 8.16 2.09; Si 9.73 1.40 2.00; Si 5.51 6.36 2.55; Si 2.96 4.26 1.67; Si 3.19 8.37 1.49"}}], "denser_layers": "With 11 copies PET-MAD's relaxations left no such layer: a copy broke up (62 starts); a copy rose out of contact with the slab (1 start); two copies came within bonding distance (1 start). DFT didn't try that count. So the last row is where the search ended, and a real layer may saturate before or after it.", "lower_structures": ["In rev-vdW-DF2, with 8 in the cell, a start in which a copy broke up ended 0.35 eV a cell lower, so that layer is at best metastable.", "In rev-vdW-DF2, with 10 in the cell, a start in which a copy broke up ended 0.60 eV a cell lower, so that layer is at best metastable."], "whether_the_methods_agree_on_further_copies": {"margin_eV": 0.05, "on_each_member's_sign": {"agree": 8, "disagree": 2}, "on_each_pair's_order": {"agree": 39, "disagree": 1, "too_close_to_tell": 5}}, "run_times": ["a search for a fragment's layers with the learned potential PET-MAD (96 atoms): 3,345 s on 16 vCPUs (Intel Xeon).", "anneals by molecular dynamics, and relaxations with a learned potential, and not DFT, 10 runs (52 to 88 atoms): 80 to 119 s each on one shared H100.", "relaxations with a learned potential, and not DFT, 10 runs (52 to 88 atoms): 1 to 4 s each on one shared H100.", "rev-vdW-DF2 relaxation of a slab in our DFT code, 43 runs (48 to 88 atoms): 25 to 289 s each on 16 vCPUs (AMD EPYC, Intel Xeon).", "rev-vdW-DF2 single point on a slab in our DFT code, with a search for lower electronic states, 12 runs (48 to 88 atoms): 25 to 577 s each on 16 vCPUs (AMD EPYC, Intel Xeon).", "r²SCAN+rVV10 single point on a slab in our DFT code, with a search for lower electronic states, 11 runs (48 to 88 atoms): 82 to 452 s each on 16 vCPUs (AMD EPYC, Intel Xeon).", "optB88-vdW single point on a slab in our DFT code, with a search for lower electronic states, 11 runs (48 to 88 atoms): 28 to 179 s each on 16 vCPUs (AMD EPYC, Intel Xeon).", "RPBE single point on a slab in our DFT code, with a search for lower electronic states, 11 runs (48 to 88 atoms): 21 to 80 s each on 16 vCPUs (AMD EPYC, Intel Xeon).", "rev-vdW-DF2 force constants of an adsorbate by finite differences in our DFT code, 10 runs (52 to 88 atoms): 251 to 784 s each on 16 vCPUs (AMD EPYC, Intel Xeon)."]}